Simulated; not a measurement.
{"fragment": "Rh(acac)3", "formula": "RhC15H21O6", "covered_by": "acac*, 2 in the cell, or 1.1 a nm²", "abbreviations": {"acac": "acetylacetonate, C5H7O2"}, "face": "Rh(211)", "about": "Part of a network of reactions for the thermal atomic layer deposition of Rh on itself. The slab was cut from the crystal at rev-vdW-DF2's lattice (a = 3.811 Å), and is 8.4 Å thick, with its lowest 50% of atoms held. It has (111) terraces three atoms wide, between (100) steps. In rev-vdW-DF2's tests of this slab with Cl, CO and an adatom, a finer k-mesh than the energies' moved an energy of adsorption by up to 0.02 eV (1.3%), a wider cell (where the site was the same) by 0.006 eV (0.4%), and more held layers by 0.03 eV (1.7%), where the percentages are of those energies' mean size. The clean slab has no moment in rev-vdW-DF2, but r²SCAN+rVV10 has a magnetic state that is 2 meV an atom lower, which isn't used.", "method": "Plane-wave PAW DFT in our DFT code. rev-vdW-DF2 made the structures and vibrations, from starts that learned potentials proposed, and r²SCAN+rVV10, optB88-vdW and RPBE are single points on those structures. optB88-vdW is close kin to rev-vdW-DF2, so their agreement shows little. RPBE has no dispersion, so it binds large fragments too weakly, to the slab and to each other. A star marks what is adsorbed. Energies are electronic, with no zero-point energy unless they say so. PET-MAD ran with D3 dispersion. The slab is Rh120, with its lowest 60 atoms held, in a cell of 1.78 nm² by 30 Å, with a dipole correction. Its k-mesh is 2×2 shifted for structures and 2×2 shifted for energies, which are extrapolated from a Gaussian smearing of 0.2 eV. Each energy had a search for lower electronic states. rev-vdW-DF2's also tested for a magnet, and the other methods have spin only where it found one. In a bond or a structure the slab's atoms are marked (s) and the layer's (l), and z is from the slab's highest atom under the layer alone. Atoms count as bonded within 1.22 times the sum of their covalent radii plus 0.1 Å, and hollows of different stacking aren't told apart. Wavenumbers are with the slab held still, so by the reduced mass the stretch of a bond to one of its atoms is too low, by up to about half where that atom is much the lighter. The layer is held still too, so the stretch of a heavy atom's bond to one of its light atoms can be several times too low. The layer's copies are spectators, and whatever the equation names is added to them. Every structure has that same count, which stay whole on the slab but are arranged anew, and its energy is taken against the layer alone, as its own search arranged it, which needn't be the lowest way. What is added can squeeze the spectators into the rest of a small cell, which can cost more than on a wide face at this coverage. Only a metal atom that is added, bare or in a complex, may bond to spectators, and not if one of its ligands is their like. Any other bond to one counts as another species, and so as another step. Whether such a layer would form, or last at a process's temperature, isn't tested here.", "the_layer_alone_in_rev-vdW-DF2": {"copies_by_their_bonds": {"C to 1 Rh (×2); O to 1 Rh (×2)": 2}}, "known_errors": ["Against 9 binding energies of H, O and small molecules on Ru, Rh and Ir, derived from measurements, the mean absolute error was 0.33 eV (29% of the mean size) in rev-vdW-DF2, 0.49 (43%) in r²SCAN+rVV10, 0.33 (29%) in optB88-vdW and 0.29 (25%) in RPBE. In rev-vdW-DF2, all of them were too strong. RPBE's error is mostly that of NH₃ and two alkanes, which it binds too weakly or not at all. In rev-vdW-DF2, 7 differences between them of over 0.2 eV (0.61 on average) were 25% off, and 100% had the right sign. So rev-vdW-DF2 missed our pass mark (0.2 eV and 25%, with differences under 50% off and 85% right in sign). Trends between faces are barely tested. No measured case had a halogen, a precursor or a large ligand, or was on Mo or a compound.", "In all 26 whole reactions that were checked against tabulated enthalpies (of metal halides, carbonyls and RuO₄), all four methods put the way from the gaseous precursor to the film too far uphill, by a mean 1.6 to 1.9 eV a molecule (47% to 57% of the mean size). Their spread doesn't show this error, and how it's shared among the steps is unknown.", "That check is of clean faces. Among spectators only two values were checked, water's binding among O on Ru and CO's barrier to burning among O on Rh (with 0.44 of a layer, against the measured 0.5), and the mean absolute error was 0.18 eV (20% of the mean size) in rev-vdW-DF2, 0.33 (37%) in r²SCAN+rVV10, 0.18 (21%) in optB88-vdW and 0.27 (30%) in RPBE. These are too few for a pass.", "A lower arrangement may exist. A fragment that is no step's reactant has seldom had such a start.", "Of 161 random states and tops on covered faces, a search twice as long from another seed found one lower by over 0.1 eV for 29 (18%), by 1.12 eV at most, and only a higher one for 25. It found one for 1 of the 2 that had none.", "In 14 random cases with no spin in the narrower cells, VASP's r²SCAN+rVV10 gave the saddles' heights over their two ends within 0.008 eV of this program's on average (1.0% of their mean size), and 0.04 eV at worst."], "search": "The learned potential PET-MAD relaxed 56 starts, and then 48 changes to the lowest. The starts brought the free molecule down onto the layer or into a hole in it, or took its poses from the clean face, so a lower form may lie behind a barrier. One more had DFT's state on the clean face, held while the spectators settled. Another learned potential relaxed the lowest again. DFT relaxed 5 of the proposed structures.", "reaction": "Rh(acac)3(g) → Rh(acac)3*", "its_energy_eV": {"covered": {"rev-vdW-DF2": -2.68, "r²SCAN+rVV10": -3.3, "optB88-vdW": -2.95, "RPBE": 0.76, "range": "4.06 eV, 168% of their mean size (0.62 eV without RPBE)", "signs": "differ, but only by RPBE's"}, "clean": {"rev-vdW-DF2": -2.83, "r²SCAN+rVV10": -3.49, "optB88-vdW": -2.98, "RPBE": 0.02}}, "rise_from_the_clean_face_eV": {"rev-vdW-DF2": 0.14, "r²SCAN+rVV10": 0.19, "optB88-vdW": 0.03, "RPBE": 0.73, "range": "0.70 eV, 257% of their mean size (0.16 eV without RPBE)", "signs": "too near zero to tell"}, "in_rev-vdW-DF2": {"bonded": "C to 1 Rh (×4); O to 1 Rh", "bonded_on_the_clean_face": "C to 1 Rh (×3); O to 1 Rh", "bonds_to_the_slab_Å": {"C20–Rh(s)": [2.31], "C22–Rh(s)": [2.21], "C36–Rh(s)": [2.17], "C38–Rh(s)": [2.14], "O43–Rh(s)": [2.1]}, "own_bonds_Å": {"C2–C6": 1.51, "Rh1–O7": 2.01, "C6–O7": 1.28, "C6–C8": 1.4, "C8–C10": 1.41, "C10–C11": 1.51, "Rh1–O15": 2.01, "C10–O15": 1.28, "C16–C20": 1.5, "Rh1–O21": 2.01, "C20–O21": 1.31, "C20–C22": 1.44, "C22–C24": 1.43, "C24–C25": 1.5, "Rh1–O29": 2.02, "C24–O29": 1.27, "C30–C34": 1.5, "Rh1–O35": 2.03, "C34–O35": 1.27, "C34–C36": 1.45, "C36–C38": 1.44, "C38–C39": 1.5, "Rh1–O43": 2.02, "C38–O43": 1.38}, "bader_charge_e": -0.25, "bader_charges_e": {"Rh1": 1.41, "C2": 0.02, "C6": 0.75, "O7": -1.06, "C8": -0.06, "C10": 0.75, "C11": 0.02, "O15": -1.05, "C16": 0.0, "C20": 0.65, "O21": -1.03, "C22": -0.12, "C24": 0.78, "C25": 0.01, "O29": -1.04, "C30": -0.0, "C34": 0.79, "O35": -1.04, "C36": -0.11, "C38": 0.47, "C39": 0.03, "O43": -0.99}, "work_function_eV": {"the_layer_alone": 4.69, "with_it": 3.62}, "wavenumbers_cm-1": "23 35 41 52 57 66 70 76 83 89 94 105 113 128 151 167 182 185 192 197 200 209 226 233 235 243 252 259 263 264 300 313 325 333 352 371 409 419 431 449 454 471 477 516 542 587 597 613 621 637 653 667 676 682 739 768 774 836 874 893 914 924 939 968 973 984 988 996 1001 1003 1004 1011 1012 1017 1018 1109 1147 1194 1194 1221 1243 1254 1316 1320 1333 1333 1336 1346 1347 1375 1387 1398 1399 1403 1406 1407 1413 1419 1420 1421 1427 1430 1436 1458 1467 1496 1510 1541 2826 2850 2908 2927 2929 2937 2953 2954 2965 2982 2982 3001 3007 3010 3010 3020 3043 3052 3053 3055 3110", "to_the_nearest_spectators_Å": ["H42–H(l) 2.29", "O21–H(l) 2.53"], "structure_Å": "Rh1 0.00 0.00 3.33; C2 -1.03 -2.44 6.68; H3 -2.12 -2.43 6.56; H4 -0.79 -2.37 7.75; H5 -0.66 -3.40 6.29; C6 -0.42 -1.31 5.88; O7 -0.69 -1.37 4.63; C8 0.35 -0.33 6.53; H9 0.48 -0.45 7.61; C10 0.96 0.79 5.95; C11 1.77 1.72 6.81; H12 1.68 1.49 7.88; H13 1.45 2.76 6.64; H14 2.83 1.65 6.52; O15 0.93 1.12 4.72; C16 1.31 3.64 1.92; H17 2.16 3.41 1.25; H18 1.70 3.72 2.95; H19 0.86 4.60 1.60; C20 0.30 2.53 1.92; O21 0.81 1.33 2.06; C22 -1.08 2.86 2.19; H23 -1.32 3.93 2.18; C24 -2.01 2.08 2.96; C25 -3.39 2.64 3.17; H26 -3.80 3.04 2.23; H27 -3.33 3.48 3.89; H28 -4.05 1.87 3.58; O29 -1.74 0.99 3.56; C30 3.01 -2.94 2.45; H31 3.65 -2.69 3.31; H32 3.53 -2.56 1.54; H33 2.91 -4.03 2.32; C34 1.68 -2.27 2.56; O35 1.69 -1.09 3.04; C36 0.50 -2.99 2.16; H37 0.54 -4.06 2.38; C38 -0.80 -2.42 1.92; C39 -2.06 -3.15 2.32; H40 -2.90 -2.90 1.65; H41 -2.33 -2.85 3.35; H42 -1.90 -4.24 2.28; O43 -0.95 -1.04 1.89; Rh(s) -1.02 2.39 0.03; Rh(s) 0.05 -2.95 0.03; Rh(s) -0.55 -0.31 -0.04; H(l) -3.41 -5.87 1.75; H(l) 3.35 1.40 2.09"}, "run_times": ["a search for a fragment's layers with the learned potential PET-MAD (260 atoms): 11,988 s on 16 vCPUs (AMD EPYC).", "anneals by molecular dynamics, and relaxations with a learned potential, and not DFT (148 atoms): 128 s on one shared H100.", "relaxations with a learned potential, and not DFT, 2 runs (148 to 191 atoms): 3 s each on one shared H100.", "rev-vdW-DF2 relaxation of a slab in our DFT code, 9 runs (148 to 191 atoms): 413 to 3,523 s each on 16 vCPUs (AMD EPYC, Intel Xeon).", "rev-vdW-DF2 single point on a slab in our DFT code, with a search for lower electronic states, 4 runs (148 to 191 atoms): 102 to 833 s each on 16 vCPUs (AMD EPYC).", "a search for a fragment's poses with the learned potential PET-MAD (163 atoms): 2,488 s on 16 vCPUs (AMD EPYC).", "a search for a fragment's poses among spectators with the learned potential PET-MAD (191 atoms): 1,362 s on 16 vCPUs (Intel Xeon).", "a search for spectators' places around a held fragment with the learned potential PET-MAD (191 atoms): 556 s on 16 vCPUs (AMD EPYC).", "r²SCAN+rVV10 single point on a slab in our DFT code, with a search for lower electronic states, 2 runs (148 to 191 atoms): 1,208 to 1,271 s each on 16 vCPUs (Intel Xeon).", "optB88-vdW single point on a slab in our DFT code, with a search for lower electronic states, 2 runs (148 to 191 atoms): 203 to 293 s each on 16 vCPUs (Intel Xeon).", "RPBE single point on a slab in our DFT code, with a search for lower electronic states, 2 runs (148 to 191 atoms): 99 to 138 s each on 16 vCPUs (AMD EPYC, Intel Xeon).", "rev-vdW-DF2 force constants of an adsorbate by finite differences in our DFT code, 8 runs (191 atoms): 2,621 to 4,869 s each on 16 vCPUs (AMD EPYC, Intel Xeon)."]}